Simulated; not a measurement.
{"formula": "CaSbS3", "space_group": "Pnma", "property": "plasma frequency and Fermi velocity", "method": {"name": "r²SCAN", "program": "The DFT code and BoltzTraP2 26.3.1", "known_error": "In our tests on 28 metals, its plasma frequencies missed the measured ones by 13% in the median and were mostly too high, most of all in the magnets Fe and FeSn, at 1.7 and 2.6 times the measured."}, "notes": ["BoltzTraP2 interpolated the bands from 1485 irreducible k-points. The sums over the Fermi surface are at 300 K, without spin–orbit coupling. The plasma frequency is Drude's, unscreened. All electrons are taken to have one mean free path λ, which isn't calculated. Correlations that make electrons heavier are left out."], "structure": {"cell": {"a": 7.763, "b": 3.983, "c": 14.211}, "sites": [["Ca", "4c", 0.0858, 0.25, 0.1803], ["Sb", "4c", 0.3311, 0.25, 0.935], ["S", "4c", 0.19, 0.25, 0.779], ["S", "4c", 0.3618, 0.25, 0.4971], ["S", "4c", 0.4608, 0.25, 0.117]], "relaxed_in": "r²SCAN", "starting_structure": "a calculated one from the Alexandria database"}, "values": {"plasma_frequency_eV": 2.39, "rms_fermi_velocity_1e5_m_per_s": 4.73, "resistivity_times_mean_free_path_1e-16_ohm_m2": 42.7, "lowest_plasma_frequency_eV": 1.48, "highest_plasma_frequency_eV": 2.83, "resistivity_times_mean_free_path_along_best_axis_1e-16_ohm_m2": 30.7, "resistivity_times_mean_free_path_along_worst_axis_1e-16_ohm_m2": 110}, "ground_state": {"method": "r²SCAN", "program": "dft", "energy_above_hull_meV_per_atom": 104, "magnetic_order": "none"}, "notes_on_the_results": {"notes": ["The plasma frequency is 2.83 eV along a, 2.62 along b and 1.48 along c, with a root mean square of 2.39. On their own k-mesh, these sums have 0.21 states per eV and atom at the Fermi level.", "The resistivity times λ is 30.7 × 10⁻¹⁶ Ω m² along a, 35.0 along b and 110 along c, with a harmonic mean of 42.7."]}, "run_times": {"this_property": ["r²SCAN single point with band energies, 10 runs (20 atoms, 112 k-points): from 23 s (bands at 42 k-points) to 82 s (bands at 320 k-points) on 16 vCPUs (Intel Xeon), summing to 9.7 min.", "BoltzTraP2, band interpolation and Boltzmann transport, 5 runs (20 atoms, 4 bands): from 2 s (42 irreducible k-points) to 12 s (1,485 irreducible k-points) on 4 vCPUs (AMD EPYC), summing to 21 s.", "Together these used 2.6 vCPU-hours."]}}